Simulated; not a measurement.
{"formula": "GeSiF6", "space_group": "Fmmm", "property": "relaxed structure and formation energy", "method": {"name": "r²SCAN+rVV10", "program": "dft", "known_error": "On layered crystals in our tests, it missed measured formation enthalpies by 0.08 eV per atom and volumes by 1.9% on average; but in 131 F-rich crystals, r²SCAN+rVV10, mostly without a U, made every volume smaller than the measured one, by 6% on average. Its competing phases and elements may have used any of our builds. Put on one zero, their energies agreed within 0.13 meV per atom in nine of ten, but about one magnetic run in fifty ended in another state."}, "notes": ["A learned potential took the relaxation's first steps, and DFT finished it. No distortion of lower symmetry was looked for, except any that an order of spins or orbitals brings, so the crystal may be unstable against one.", "The hull is built from a list of measured and predicted phases of these elements, in the same method. Most of those were relaxed by a learned potential and then loosely by DFT, which in a few left the potential's cell as it was.", "A label such as F1 counts that element's sites, in the structure's order.", "The formation energy is relative to diamond Ge, diamond Si and F₂ molecules.", "Our list of phases has no other structure of this formula, so none was compared.", "The gap of a halide in r²SCAN+rVV10 is typically 25 to 35% too narrow, by our tests."], "caution": "Some of these results are doubtful; see the notes after them.", "structure": {"cell": {"a": 6.348, "b": 7.787, "c": 10.04}, "sites": [["Ge", "4a", 0, 0, 0], ["Si", "4b", 0, 0, 0.5], ["F", "8h", 0, 0.2804, 0], ["F", "16n", 0.1901, 0, 0.3825]], "relaxed_in": "r²SCAN+rVV10", "before_relaxation": {"source": "a calculated one from the Alexandria database", "space_group": "Fmmm", "cell": {"a": 6.423, "b": 7.89, "c": 10.33}, "sites": [["Ge", "4a", 0, 0, 0], ["Si", "4b", 0, 0, 0.5], ["F", "8h", 0, 0.2803, 0], ["F", "16n", 0.191, 0, 0.3842]]}}, "values": {"formation_energy_eV_per_atom": -2.837, "energy_above_hull_meV_per_atom": 121, "cohesive_energy_eV_per_atom": 4.61, "band_gap_eV": 4.8, "gap_is_direct": false, "least_direct_gap_eV": 5.25, "density_g_per_cm3": 2.87, "volume_Å3_per_atom": 15.51, "magnetic_order": "none", "dimensions_of_bonding": 2, "is_polar": false, "nearest_neighbours_Å": {"Si–F": 1.69, "Ge–F": 2.18}, "neighbours": {"Ge": "6 F (2 at 2.18 and 4 at 2.29 Å)", "Si": "6 F (4 at 1.69 and 2 at 1.71 Å) [SiF₆ octahedron]", "F1": "1 Si at 1.71 Å and 1 Ge at 2.18 Å (Si–F–Ge 180°)", "F2": "1 Si at 1.69 Å and 1 Ge at 2.29 Å (Si–F–Ge 105°)"}, "shortest_distances_of_other_pairs_Å": {"Ge–Si": 3.17}, "lowest_mixture_of_other_formulas": [{"formula": "SiF4", "space_group": "I-43m", "share_of_atoms": 0.625, "formation_energy_eV_per_atom": -3.401, "structure_is_from": "the Materials Project"}, {"formula": "Ge3F8", "space_group": "P2_1/c", "share_of_atoms": 0.344, "formation_energy_eV_per_atom": -2.425, "structure_is_from": "the Materials Project"}, {"formula": "Ge", "share_of_atoms": 0.031}], "energy_above_that_mixture_meV_per_atom": 121}, "notes_on_the_results": {"notes": ["In a separate calculation of its elastic constants at 0 K, a strain lowered the structure's energy, so it came out mechanically unstable. These values are for it undistorted.", "Through its 6 F, Ge shares edges with 2 Si, and corners with 2 Si. Through its 6 F, Si shares edges with 2 Ge, and corners with 2 Ge.", "The strongest bonds, judged by their lengths, form layers, and the shortest contact between those is F–F at 2.77 Å.", "No moments survive from a start with parallel spins.", "The band gap is indirect, from a point near k = (0.54, 0, 1) to the zone-boundary point k = (1, 0, 0). The least direct gap lies at a point near k = (0.74, 0.05, 0). Here k is in the reciprocal axes of the conventional cell."]}, "run_times": {"relaxation_and_ground_state": ["The learned potential PET-MAD, first guess at the structure, which DFT may not use (8 atoms): 14 s on 4 vCPUs (Intel Xeon).", "r²SCAN+rVV10 single point (8 atoms, 75 k-points, spin-polarised): 9 s on 4 vCPUs (AMD EPYC).", "r²SCAN+rVV10 relaxation (8 atoms, 75 k-points, 9 steps): 8 s on 4 vCPUs (AMD EPYC).", "r²SCAN+rVV10 relaxation (8 atoms, 288 k-points, 2 steps): 7 s on 16 vCPUs (AMD EPYC).", "r²SCAN+rVV10 single point with band energies, 3 runs (8 atoms, 72 k-points): from 6 s (bands at 15 k-points) to 9 s (bands at 99 k-points) on 4 vCPUs (AMD EPYC), summing to 22 s.", "Together these used 5.4 vCPU-minutes."]}}